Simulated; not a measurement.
{"formula": "K2CeNpN4", "space_group": "P2/m", "property": "magnetic ordering temperature, exchange couplings and magnons", "method": {"name": "r²SCAN fit to collinear orders' energies, with a classical Monte Carlo", "program": "The DFT code and UppASD 6.0.2", "known_error": "Our tests had too few crystals with such spins to give its error."}, "notes": ["The couplings are from the energies of collinear orders, with the relaxed crystal held. 16 runs were made, in cells of up to 32 atoms. The k-meshes have 18 to 48 points.", "The Curie–Weiss temperature is much rougher than an ordering temperature, and can have the wrong sign where couplings compete.", "With the same couplings, quantum spins S would have mean-field and Curie–Weiss temperatures (S + 1)/S times as large as these classical ones.", "The remaining notes are on the crystal's structure and ground state.", "A partly filled 5f shell has several states in r²SCAN, and a calculation can end in one that is up to 0.1 eV per atom above the lowest, with another gap and another ranking of the magnetic orders.", "The ground state's moments on neptunium are the spins alone, without the orbital moments that spin–orbit coupling brings. The real moments on neptunium, and their order, may be quite different, or they may vanish.", "r²SCAN puts the filled 5f levels of neptunium too high and the empty ones too low, so the real gap may be much wider than r²SCAN's.", "With spin–orbit coupling a gap in r²SCAN is usually too narrow, so it needn't be nearer the real one than the gap without.", "r²SCAN can choose the wrong magnetic order, or give one to a crystal that really has none."], "caution": "Some of these results are doubtful; see the notes after them.", "structure": {"cell": {"a": 6.075, "b": 3.593, "c": 6.635, "beta": 107.26}, "sites": [["K", "1a", 0, 0, 0], ["K", "1e", 0.5, 0.5, 0], ["Ce", "1f", 0, 0.5, 0.5], ["Np", "1g", 0.5, 0, 0.5], ["N", "2m", 0.2562, 0, 0.6605], ["N", "2n", 0.2907, 0.5, 0.3359]], "relaxed_in": "r²SCAN", "starting_structure": "a calculated one from the Alexandria database"}, "values": {"neel_temperature_K": null}, "ground_state": {"method": "r²SCAN", "program": "dft", "energy_above_hull_meV_per_atom": 0, "magnetic_order": "antiferromagnetic"}, "notes_on_the_results": {"notes": ["Because of the f moments of Np, none of the figures below is given as a value.", "They are fitted to E = −Σ J e·e over pairs of unit vectors, so a positive J favours parallel spins. There are 5 couplings, out to 7.2 Å, which take in those of longer bonds. Of the couplings, 1 is too small to tell from none, and taken as none. The fit misses the energies by 0.05 meV per spin, where those energies span 5.9 meV per spin. The spins are Np 1.0 μB, by the orders' net moments. Spin–orbit coupling is left out, and the functional describes the f moments of Np badly, so what follows may be far from the truth.", "The chief couplings in meV, each with the first atom's number of such neighbours and how their spins lie: Np–Np −2.40 (2 at 3.59 Å, opposed), +0.33 (2 at 6.07 Å, parallel), −0.26 (4 at 7.06 Å, opposed), +0.18 (2 at 7.19 Å, parallel).", "All of one atom's couplings add up to: Np +6.84 meV. In such a sum each counts as positive where it favours this order. In the model, parallel spins lie 5.8 meV per spin above this order, with the structure held.", "In the model this order is stable against every small turn, so no spiral, canting or other order lies lower.", "In a classical Monte Carlo (UppASD) it orders at 11 K, against 26 K in mean field. In one direction its order has next to no stiffness, since its layers or chains are hardly coupled or since couplings cancel, and a lone layer or chain of such spins never quite orders. So the Monte Carlo's figure is only an estimate: the temperature at which the order spreads across the finite sample that was simulated, or across one of its layers. Whether and where the real crystal orders would depend on its anisotropy and on quantum fluctuations, which are left out. The Curie–Weiss temperature is −19 K for these classical spins.", "Magnons, by UppASD's linear spin-wave theory without anisotropy: their band is 16 meV wide, and long waves travel at 7.1 km/s in the fastest direction. The long waves' speed in the slowest direction couldn't be settled."]}, "run_times": {"this_property": ["r²SCAN single point, 12 runs (16 atoms, spin-polarised): from 47 s to 2.1 min (both of those: 36 k-points) on 4 vCPUs (Intel Xeon), summing to 17 min.", "r²SCAN single point, 4 runs (32 atoms, spin-polarised): from 24 s (24 k-points) to 75 s (18 k-points) on 16 vCPUs, summing to 3.4 min.", "UppASD, classical Heisenberg Monte Carlo temperature scan with the model's ground state and spin waves (2 spins and 10 couplings per cell, supercells of some thousands of spins): 25 s on 16 vCPUs (AMD EPYC).", "Together these used 2.2 vCPU-hours."]}}